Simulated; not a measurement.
{"series": "the O vacancy in a stack of amorphous Al₂O₃ on monolayer WSe₂, by its depth at interface 2, monolayer WSe₂ over amorphous Al₂O₃", "what_changes": "its depth, and with it the local bonds and strain, and the potential of any built-in field, which in a glass is an accident of this small cell", "about": "These values are gathered from the members' own records, and the series may have further members that aren't given here. A pair of members is compared in the methods that have both. The methods disagree on it if two put it in opposite orders, each by more than any stated margin, and it's otherwise too close to tell if one is within that margin. Signs are counted likewise. A percentage is null where the mean size is within the margin. Agreement between methods doesn't show that they're right.", "quantities": [{"quantity": "the level +2/+1, in eV over the valence edge of monolayer WSe₂", "methods_and_checks": ["Plane-wave PAW DFT, with waves that fade out about a cutoff of 510 eV and end at 561, the one k-point (¼, ¼, ¼) and 0.01 eV of Gaussian smearing. The meta-GGA r²SCAN and the screened hybrid HSE06 each relaxed all the atoms, at a fixed lattice. In this stack r²SCAN has rVV10 and HSE06 has D3(BJ), and the others have no dispersion. In the model that corrects for periodic images, the sheet has its bulk crystal's permittivities over one layer's spacing, and a further 0.6 Å of vacuum, with smoothed edges, parts it from the insulator on each side. That width was fitted to the far atoms' potentials in 58 charged states of such stacks with glasses, and in five with h-BN. Each cell is a periodic stack of 200 to 350 atoms or so, and a charge's images are corrected for in a model of layered dielectrics. Each charge has the lowest form that a search found near that site with the charge kept at the defect. Where a level lies outside the stack's gap, one of its charges is only metastable, and may lie several eV over a form that gives its carrier to the bands. A layer's band edges are calculated apart, in the same functional on a k-mesh, and lined up by the potential at its inner atoms. They are the bulk material's, and lack a thin layer's confinement, though a monolayer's are those of the lone sheet. A crystal's have r²SCAN's shift from spin–orbit coupling, which nothing else has, and a glass's lie in the tails of its bands. Against 10 measured levels of dangling bonds at Si and SiC under SiO₂, HSE06 was 0.58 eV off on average (28% of the gap). That failed our check, as it did no better between like cases than predicting no change. On Si its +1/0 levels were on average 0.31 eV too low (28%), and its 0/−1 levels 0.13 eV too high (12%). On SiC those of a C adatom over a second-layer C, which may not be the measured centre, were 2.01 eV too high (62%). Against 46 measured levels of main-group defects in bulk crystals, placed in the middle of such stacks' channels, HSE06 gave a value for 43, and was 0.13 eV off on average (7% of the gap). That missed our marks, but beat predicting no change between like cases. Against 24 measured levels of transition metals placed likewise, HSE06 was 0.18 eV off on average (13% of the gap). That passed our check. Against 9 measured levels in insulators, which are less surely assigned, HSE06 gave a value for 7, and was 0.54 eV off on average (8% of the insulator's calculated gap), mostly too low. That missed our marks, but beat predicting no change between like cases. Against 36 measured valence offsets at insulators, HSE06 was 0.73 eV off on average (36% of their size), mostly too low. That missed our marks, but beat predicting no change between like cases. HSE06's isotropic hyperfine couplings were a median of 22% from 9 measured ones. That missed our marks, but beat predicting no change between like cases. No vacancy was annealed. An ionic glass can close up around an ionised one, so charge +2 may reach lower forms, which would raise its levels. In two bulk cells of amorphous IGZO, anneals gained 0.5 to 0.9 eV, though much of that may have been the glass's own ageing."], "members": [{"member": "5.5 Å into the amorphous Al₂O₃ from interface 2, monolayer WSe₂ over amorphous Al₂O₃ (at O171, which was bonded to three Al)", "note": "In HSE06 these two charges are never the lowest together. In HSE06's charge +2 the stack has rebonded well beyond the defect, and an atom over 5 Å away has moved by over 1 Å. Its energy and levels include that rearrangement. In HSE06's charge +2 the whole sheet has slid along the film, as only so small a cell allows. That is in its energy. In HSE06 the far atoms' potential fits the model of charge +2 poorly, so its correction is less sure.", "HSE06": 2.06, "HISS": 2.27, "TASK": 1.37, "r²SCAN": 1.63}, {"member": "4.9 Å into the amorphous Al₂O₃ from interface 2, monolayer WSe₂ over amorphous Al₂O₃ (at O160, which was bonded to three Al)", "note": "In HSE06 these two charges are never the lowest together. In HSE06's charge +2 the atoms that have moved or rebonded reach nearly or right across the cell, so that form may need its own periodic images. ", "HSE06": 1.94, "HISS": 2.21, "TASK": 1.6, "r²SCAN": 1.54}, {"member": "4.3 Å into the amorphous Al₂O₃ from interface 2, monolayer WSe₂ over amorphous Al₂O₃ (at O190, which was bonded to three Al)", "note": "In HSE06 these two charges are never the lowest together. In HSE06's charge +2 the stack has rebonded well beyond the defect, and an atom over 5 Å away has moved by over 1 Å. Its energy and levels include that rearrangement. In HSE06's charge +2 one of the stack's own H atoms has left its bond (O162–H217), which makes another defect. Its energy and levels include that reaction. A cell of twice the area moves HSE06's energy of charge +2 by +0.18 eV, so the values aren't converged to better than that.", "HSE06": 2.98, "HISS": 3.31, "TASK": 3.03, "r²SCAN": 2.63}, {"member": "3.8 Å into the amorphous Al₂O₃ from interface 2, monolayer WSe₂ over amorphous Al₂O₃ (at O123, which was bonded to three Al)", "note": "In HSE06 these two charges are never the lowest together. In r²SCAN charge 0 lies 0.82 eV lower, by its relaxation alone, once the defect has moved to a site nearby, which isn't counted here. A cell of twice the area moves HSE06's energy of charge +2 by -0.30 eV, so the values aren't converged to better than that. ", "HSE06": 2.13, "HISS": 2.32, "TASK": 2.22, "r²SCAN": 1.86}, {"member": "2.5 Å into the amorphous Al₂O₃ from interface 2, monolayer WSe₂ over amorphous Al₂O₃ (at O206, which was bonded to three Al)", "note": "In HSE06 these two charges are never the lowest together. A cell of twice the area moves HSE06's energy of charge +2 by +0.43 eV, so the values aren't converged to better than that.", "HSE06": 1.0, "HISS": 1.09, "TASK": 0.85, "r²SCAN": 0.55}, {"member": "2.1 Å into the amorphous Al₂O₃ from interface 2, monolayer WSe₂ over amorphous Al₂O₃ (at O181, which was bonded to three Al)", "note": "In HSE06 these two charges are never the lowest together. In a cell of twice the area, charge +2 relaxed to other bonds, which is part of its change there.", "HSE06": 0.64, "HISS": 0.8, "TASK": 0.4, "r²SCAN": 0.23}], "agreement": {"margin": 0.05, "HISS against HSE06": {"on_each_member's_sign": {"agree": 6, "disagree": 0}, "on_each_pair's_order": {"agree": 14, "disagree": 0, "too_close_to_tell": 1}, "mean_difference": 0.208, "mean_absolute_difference_as_percent_of_the_mean_size": 11.6, "mean_absolute_difference_in_changes_between_members_as_percent_of_their_mean_size": 10.2}, "TASK against HSE06": {"on_each_member's_sign": {"agree": 6, "disagree": 0}, "on_each_pair's_order": {"agree": 14, "disagree": 1}, "mean_difference": -0.213, "mean_absolute_difference_as_percent_of_the_mean_size": 14.5, "mean_absolute_difference_in_changes_between_members_as_percent_of_their_mean_size": 33.9}, "r²SCAN against HSE06": {"on_each_member's_sign": {"agree": 6, "disagree": 0}, "on_each_pair's_order": {"agree": 15, "disagree": 0}, "mean_difference": -0.385, "mean_absolute_difference_as_percent_of_the_mean_size": 21.5, "mean_absolute_difference_in_changes_between_members_as_percent_of_their_mean_size": 7.6}}}, {"quantity": "the level +2/0, in eV over the valence edge of monolayer WSe₂", "methods_and_checks": ["Plane-wave PAW DFT, with waves that fade out about a cutoff of 510 eV and end at 561, the one k-point (¼, ¼, ¼) and 0.01 eV of Gaussian smearing. The meta-GGA r²SCAN and the screened hybrid HSE06 each relaxed all the atoms, at a fixed lattice. In this stack r²SCAN has rVV10 and HSE06 has D3(BJ), and the others have no dispersion. In the model that corrects for periodic images, the sheet has its bulk crystal's permittivities over one layer's spacing, and a further 0.6 Å of vacuum, with smoothed edges, parts it from the insulator on each side. That width was fitted to the far atoms' potentials in 58 charged states of such stacks with glasses, and in five with h-BN. Each cell is a periodic stack of 200 to 350 atoms or so, and a charge's images are corrected for in a model of layered dielectrics. Each charge has the lowest form that a search found near that site with the charge kept at the defect. Where a level lies outside the stack's gap, one of its charges is only metastable, and may lie several eV over a form that gives its carrier to the bands. A layer's band edges are calculated apart, in the same functional on a k-mesh, and lined up by the potential at its inner atoms. They are the bulk material's, and lack a thin layer's confinement, though a monolayer's are those of the lone sheet. A crystal's have r²SCAN's shift from spin–orbit coupling, which nothing else has, and a glass's lie in the tails of its bands. Against 10 measured levels of dangling bonds at Si and SiC under SiO₂, HSE06 was 0.58 eV off on average (28% of the gap). That failed our check, as it did no better between like cases than predicting no change. On Si its +1/0 levels were on average 0.31 eV too low (28%), and its 0/−1 levels 0.13 eV too high (12%). On SiC those of a C adatom over a second-layer C, which may not be the measured centre, were 2.01 eV too high (62%). Against 46 measured levels of main-group defects in bulk crystals, placed in the middle of such stacks' channels, HSE06 gave a value for 43, and was 0.13 eV off on average (7% of the gap). That missed our marks, but beat predicting no change between like cases. Against 24 measured levels of transition metals placed likewise, HSE06 was 0.18 eV off on average (13% of the gap). That passed our check. Against 9 measured levels in insulators, which are less surely assigned, HSE06 gave a value for 7, and was 0.54 eV off on average (8% of the insulator's calculated gap), mostly too low. That missed our marks, but beat predicting no change between like cases. Against 36 measured valence offsets at insulators, HSE06 was 0.73 eV off on average (36% of their size), mostly too low. That missed our marks, but beat predicting no change between like cases. HSE06's isotropic hyperfine couplings were a median of 22% from 9 measured ones. That missed our marks, but beat predicting no change between like cases. No vacancy was annealed. An ionic glass can close up around an ionised one, so charge +2 may reach lower forms, which would raise its levels. In two bulk cells of amorphous IGZO, anneals gained 0.5 to 0.9 eV, though much of that may have been the glass's own ageing."], "members": [{"member": "5.5 Å into the amorphous Al₂O₃ from interface 2, monolayer WSe₂ over amorphous Al₂O₃ (at O171, which was bonded to three Al)", "note": "In HSE06's charge +2 the stack has rebonded well beyond the defect, and an atom over 5 Å away has moved by over 1 Å. Its energy and levels include that rearrangement. In HSE06's charge +2 the whole sheet has slid along the film, as only so small a cell allows. That is in its energy. In HSE06 the far atoms' potential fits the model of charge +2 poorly, so its correction is less sure.", "HSE06": 1.43, "HISS": 1.66, "TASK": 1.24, "r²SCAN": 1.19}, {"member": "4.9 Å into the amorphous Al₂O₃ from interface 2, monolayer WSe₂ over amorphous Al₂O₃ (at O160, which was bonded to three Al)", "note": "In HSE06's charge +2 the atoms that have moved or rebonded reach nearly or right across the cell, so that form may need its own periodic images. ", "HSE06": 1.27, "HISS": 1.51, "TASK": 1.15, "r²SCAN": 1.02}, {"member": "4.3 Å into the amorphous Al₂O₃ from interface 2, monolayer WSe₂ over amorphous Al₂O₃ (at O190, which was bonded to three Al)", "note": "In HSE06's charge +2 the stack has rebonded well beyond the defect, and an atom over 5 Å away has moved by over 1 Å. Its energy and levels include that rearrangement. In HSE06's charge +2 one of the stack's own H atoms has left its bond (O162–H217), which makes another defect. Its energy and levels include that reaction. A cell of twice the area moves HSE06's energy of charge +2 by +0.18 eV, so the values aren't converged to better than that.", "HSE06": 2.12, "HISS": 2.36, "TASK": 2.23, "r²SCAN": 1.91}, {"member": "3.8 Å into the amorphous Al₂O₃ from interface 2, monolayer WSe₂ over amorphous Al₂O₃ (at O123, which was bonded to three Al)", "note": "In r²SCAN charge 0 lies 0.82 eV lower, by its relaxation alone, once the defect has moved to a site nearby, which isn't counted here. A cell of twice the area moves HSE06's energy of charge +2 by -0.30 eV, so the values aren't converged to better than that. ", "HSE06": 1.73, "HISS": 1.96, "TASK": 1.74, "r²SCAN": 1.5}, {"member": "2.5 Å into the amorphous Al₂O₃ from interface 2, monolayer WSe₂ over amorphous Al₂O₃ (at O206, which was bonded to three Al)", "note": "A cell of twice the area moves HSE06's energy of charge +2 by +0.43 eV, so the values aren't converged to better than that.", "HSE06": 0.46, "HISS": 0.58, "TASK": 0.4, "r²SCAN": 0.18}, {"member": "2.1 Å into the amorphous Al₂O₃ from interface 2, monolayer WSe₂ over amorphous Al₂O₃ (at O181, which was bonded to three Al)", "note": "In a cell of twice the area, charge +2 relaxed to other bonds, which is part of its change there.", "HSE06": 0.12, "HISS": 0.29, "TASK": -0.07, "r²SCAN": -0.17}], "agreement": {"margin": 0.05, "HISS against HSE06": {"on_each_member's_sign": {"agree": 6, "disagree": 0}, "on_each_pair's_order": {"agree": 15, "disagree": 0}, "mean_difference": 0.205, "mean_absolute_difference_as_percent_of_the_mean_size": 17.3, "mean_absolute_difference_in_changes_between_members_as_percent_of_their_mean_size": 5.8}, "TASK against HSE06": {"on_each_member's_sign": {"agree": 5, "disagree": 1}, "on_each_pair's_order": {"agree": 15, "disagree": 0}, "mean_difference": -0.0733, "mean_absolute_difference_as_percent_of_the_mean_size": 9.5, "mean_absolute_difference_in_changes_between_members_as_percent_of_their_mean_size": 15.5}, "r²SCAN against HSE06": {"on_each_member's_sign": {"agree": 5, "disagree": 1}, "on_each_pair's_order": {"agree": 15, "disagree": 0}, "mean_difference": -0.25, "mean_absolute_difference_as_percent_of_the_mean_size": 21.0, "mean_absolute_difference_in_changes_between_members_as_percent_of_their_mean_size": 4.0}}}, {"quantity": "the level +1/0, in eV over the valence edge of monolayer WSe₂", "methods_and_checks": ["Plane-wave PAW DFT, with waves that fade out about a cutoff of 510 eV and end at 561, the one k-point (¼, ¼, ¼) and 0.01 eV of Gaussian smearing. The meta-GGA r²SCAN and the screened hybrid HSE06 each relaxed all the atoms, at a fixed lattice. In this stack r²SCAN has rVV10 and HSE06 has D3(BJ), and the others have no dispersion. In the model that corrects for periodic images, the sheet has its bulk crystal's permittivities over one layer's spacing, and a further 0.6 Å of vacuum, with smoothed edges, parts it from the insulator on each side. That width was fitted to the far atoms' potentials in 58 charged states of such stacks with glasses, and in five with h-BN. Each cell is a periodic stack of 200 to 350 atoms or so, and a charge's images are corrected for in a model of layered dielectrics. Each charge has the lowest form that a search found near that site with the charge kept at the defect. Where a level lies outside the stack's gap, one of its charges is only metastable, and may lie several eV over a form that gives its carrier to the bands. A layer's band edges are calculated apart, in the same functional on a k-mesh, and lined up by the potential at its inner atoms. They are the bulk material's, and lack a thin layer's confinement, though a monolayer's are those of the lone sheet. A crystal's have r²SCAN's shift from spin–orbit coupling, which nothing else has, and a glass's lie in the tails of its bands. Against 10 measured levels of dangling bonds at Si and SiC under SiO₂, HSE06 was 0.58 eV off on average (28% of the gap). That failed our check, as it did no better between like cases than predicting no change. On Si its +1/0 levels were on average 0.31 eV too low (28%), and its 0/−1 levels 0.13 eV too high (12%). On SiC those of a C adatom over a second-layer C, which may not be the measured centre, were 2.01 eV too high (62%). Against 46 measured levels of main-group defects in bulk crystals, placed in the middle of such stacks' channels, HSE06 gave a value for 43, and was 0.13 eV off on average (7% of the gap). That missed our marks, but beat predicting no change between like cases. Against 24 measured levels of transition metals placed likewise, HSE06 was 0.18 eV off on average (13% of the gap). That passed our check. Against 9 measured levels in insulators, which are less surely assigned, HSE06 gave a value for 7, and was 0.54 eV off on average (8% of the insulator's calculated gap), mostly too low. That missed our marks, but beat predicting no change between like cases. Against 36 measured valence offsets at insulators, HSE06 was 0.73 eV off on average (36% of their size), mostly too low. That missed our marks, but beat predicting no change between like cases. HSE06's isotropic hyperfine couplings were a median of 22% from 9 measured ones. That missed our marks, but beat predicting no change between like cases. No vacancy was annealed. An ionic glass can close up around an ionised one, so charge +2 may reach lower forms, which would raise its levels. In two bulk cells of amorphous IGZO, anneals gained 0.5 to 0.9 eV, though much of that may have been the glass's own ageing."], "members": [{"member": "5.5 Å into the amorphous Al₂O₃ from interface 2, monolayer WSe₂ over amorphous Al₂O₃ (at O171, which was bonded to three Al)", "note": "In HSE06 these two charges are never the lowest together. In HSE06's charge +2 the stack has rebonded well beyond the defect, and an atom over 5 Å away has moved by over 1 Å. Its energy and levels include that rearrangement. In HSE06's charge +2 the whole sheet has slid along the film, as only so small a cell allows. That is in its energy. In HSE06 the far atoms' potential fits the model of charge +2 poorly, so its correction is less sure.", "HSE06": 0.8, "HISS": 1.05, "TASK": 1.11, "r²SCAN": 0.74}, {"member": "4.9 Å into the amorphous Al₂O₃ from interface 2, monolayer WSe₂ over amorphous Al₂O₃ (at O160, which was bonded to three Al)", "note": "In HSE06 these two charges are never the lowest together. In HSE06's charge +2 the atoms that have moved or rebonded reach nearly or right across the cell, so that form may need its own periodic images. ", "HSE06": 0.59, "HISS": 0.8, "TASK": 0.7, "r²SCAN": 0.51}, {"member": "4.3 Å into the amorphous Al₂O₃ from interface 2, monolayer WSe₂ over amorphous Al₂O₃ (at O190, which was bonded to three Al)", "note": "In HSE06 these two charges are never the lowest together. In HSE06's charge +2 the stack has rebonded well beyond the defect, and an atom over 5 Å away has moved by over 1 Å. Its energy and levels include that rearrangement. In HSE06's charge +2 one of the stack's own H atoms has left its bond (O162–H217), which makes another defect. Its energy and levels include that reaction. A cell of twice the area moves HSE06's energy of charge +2 by +0.18 eV, so the values aren't converged to better than that.", "HSE06": 1.27, "HISS": 1.42, "TASK": 1.44, "r²SCAN": 1.19}, {"member": "3.8 Å into the amorphous Al₂O₃ from interface 2, monolayer WSe₂ over amorphous Al₂O₃ (at O123, which was bonded to three Al)", "note": "In HSE06 these two charges are never the lowest together. In r²SCAN charge 0 lies 0.82 eV lower, by its relaxation alone, once the defect has moved to a site nearby, which isn't counted here. A cell of twice the area moves HSE06's energy of charge +2 by -0.30 eV, so the values aren't converged to better than that. ", "HSE06": 1.33, "HISS": 1.6, "TASK": 1.26, "r²SCAN": 1.14}, {"member": "2.5 Å into the amorphous Al₂O₃ from interface 2, monolayer WSe₂ over amorphous Al₂O₃ (at O206, which was bonded to three Al)", "note": "In HSE06 these two charges are never the lowest together. A cell of twice the area moves HSE06's energy of charge +2 by +0.43 eV, so the values aren't converged to better than that.", "HSE06": -0.08, "HISS": 0.08, "TASK": -0.04, "r²SCAN": -0.19}, {"member": "2.1 Å into the amorphous Al₂O₃ from interface 2, monolayer WSe₂ over amorphous Al₂O₃ (at O181, which was bonded to three Al)", "note": "In HSE06 these two charges are never the lowest together. In a cell of twice the area, charge +2 relaxed to other bonds, which is part of its change there.", "HSE06": -0.39, "HISS": -0.22, "TASK": -0.54, "r²SCAN": -0.56}], "agreement": {"margin": 0.05, "HISS against HSE06": {"on_each_member's_sign": {"agree": 5, "disagree": 1}, "on_each_pair's_order": {"agree": 15, "disagree": 0}, "mean_difference": 0.202, "mean_absolute_difference_as_percent_of_the_mean_size": 27.1, "mean_absolute_difference_in_changes_between_members_as_percent_of_their_mean_size": 7.1}, "TASK against HSE06": {"on_each_member's_sign": {"agree": 5, "disagree": 0, "too_close_to_tell": 1}, "on_each_pair's_order": {"agree": 14, "disagree": 1}, "mean_difference": 0.0683, "mean_absolute_difference_as_percent_of_the_mean_size": 19.1, "mean_absolute_difference_in_changes_between_members_as_percent_of_their_mean_size": 24.0}, "r²SCAN against HSE06": {"on_each_member's_sign": {"agree": 6, "disagree": 0}, "on_each_pair's_order": {"agree": 14, "disagree": 0, "too_close_to_tell": 1}, "mean_difference": -0.115, "mean_absolute_difference_as_percent_of_the_mean_size": 15.5, "mean_absolute_difference_in_changes_between_members_as_percent_of_their_mean_size": 7.4}}}, {"quantity": "the formation energy of charge +2, in eV, with atoms exchanged with their elements and the Fermi level at the valence edge of monolayer WSe₂", "methods_and_checks": ["Plane-wave PAW DFT, with waves that fade out about a cutoff of 510 eV and end at 561, the one k-point (¼, ¼, ¼) and 0.01 eV of Gaussian smearing. The meta-GGA r²SCAN and the screened hybrid HSE06 each relaxed all the atoms, at a fixed lattice. In this stack r²SCAN has rVV10 and HSE06 has D3(BJ), and the others have no dispersion. In the model that corrects for periodic images, the sheet has its bulk crystal's permittivities over one layer's spacing, and a further 0.6 Å of vacuum, with smoothed edges, parts it from the insulator on each side. That width was fitted to the far atoms' potentials in 58 charged states of such stacks with glasses, and in five with h-BN. Each cell is a periodic stack of 200 to 350 atoms or so, and a charge's images are corrected for in a model of layered dielectrics. Each charge has the lowest form that a search found near that site with the charge kept at the defect. Where a level lies outside the stack's gap, one of its charges is only metastable, and may lie several eV over a form that gives its carrier to the bands. A layer's band edges are calculated apart, in the same functional on a k-mesh, and lined up by the potential at its inner atoms. They are the bulk material's, and lack a thin layer's confinement, though a monolayer's are those of the lone sheet. A crystal's have r²SCAN's shift from spin–orbit coupling, which nothing else has, and a glass's lie in the tails of its bands. Against 10 measured levels of dangling bonds at Si and SiC under SiO₂, HSE06 was 0.58 eV off on average (28% of the gap). That failed our check, as it did no better between like cases than predicting no change. On Si its +1/0 levels were on average 0.31 eV too low (28%), and its 0/−1 levels 0.13 eV too high (12%). On SiC those of a C adatom over a second-layer C, which may not be the measured centre, were 2.01 eV too high (62%). Against 46 measured levels of main-group defects in bulk crystals, placed in the middle of such stacks' channels, HSE06 gave a value for 43, and was 0.13 eV off on average (7% of the gap). That missed our marks, but beat predicting no change between like cases. Against 24 measured levels of transition metals placed likewise, HSE06 was 0.18 eV off on average (13% of the gap). That passed our check. Against 9 measured levels in insulators, which are less surely assigned, HSE06 gave a value for 7, and was 0.54 eV off on average (8% of the insulator's calculated gap), mostly too low. That missed our marks, but beat predicting no change between like cases. Against 36 measured valence offsets at insulators, HSE06 was 0.73 eV off on average (36% of their size), mostly too low. That missed our marks, but beat predicting no change between like cases. HSE06's isotropic hyperfine couplings were a median of 22% from 9 measured ones. That missed our marks, but beat predicting no change between like cases. No vacancy was annealed. An ionic glass can close up around an ionised one, so charge +2 may reach lower forms, which would raise its levels. In two bulk cells of amorphous IGZO, anneals gained 0.5 to 0.9 eV, though much of that may have been the glass's own ageing."], "members": [{"member": "5.5 Å into the amorphous Al₂O₃ from interface 2, monolayer WSe₂ over amorphous Al₂O₃ (at O171, which was bonded to three Al)", "note": "In HSE06's charge +2 the stack has rebonded well beyond the defect, and an atom over 5 Å away has moved by over 1 Å. Its energy and levels include that rearrangement. In HSE06's charge +2 the whole sheet has slid along the film, as only so small a cell allows. That is in its energy. In HSE06 the far atoms' potential fits the model of charge +2 poorly, so its correction is less sure.", "HSE06": 3.3, "HISS": 3.11, "r²SCAN": 4.0}, {"member": "4.9 Å into the amorphous Al₂O₃ from interface 2, monolayer WSe₂ over amorphous Al₂O₃ (at O160, which was bonded to three Al)", "note": "In HSE06's charge +2 the atoms that have moved or rebonded reach nearly or right across the cell, so that form may need its own periodic images. ", "HSE06": 3.34, "HISS": 3.07, "r²SCAN": 4.07}, {"member": "4.3 Å into the amorphous Al₂O₃ from interface 2, monolayer WSe₂ over amorphous Al₂O₃ (at O190, which was bonded to three Al)", "note": "In HSE06's charge +2 the stack has rebonded well beyond the defect, and an atom over 5 Å away has moved by over 1 Å. Its energy and levels include that rearrangement. In HSE06's charge +2 one of the stack's own H atoms has left its bond (O162–H217), which makes another defect. Its energy and levels include that reaction. A cell of twice the area moves HSE06's energy of charge +2 by +0.18 eV, so the values aren't converged to better than that.", "HSE06": 2.02, "HISS": 1.82, "r²SCAN": 2.65}, {"member": "3.8 Å into the amorphous Al₂O₃ from interface 2, monolayer WSe₂ over amorphous Al₂O₃ (at O123, which was bonded to three Al)", "note": "In r²SCAN charge 0 lies 0.82 eV lower, by its relaxation alone, once the defect has moved to a site nearby, which isn't counted here. A cell of twice the area moves HSE06's energy of charge +2 by -0.30 eV, so the values aren't converged to better than that. ", "HSE06": 2.62, "HISS": 2.39, "r²SCAN": 3.4}, {"member": "2.5 Å into the amorphous Al₂O₃ from interface 2, monolayer WSe₂ over amorphous Al₂O₃ (at O206, which was bonded to three Al)", "note": "A cell of twice the area moves HSE06's energy of charge +2 by +0.43 eV, so the values aren't converged to better than that.", "HSE06": 5.28, "HISS": 5.3, "r²SCAN": 6.01}, {"member": "2.1 Å into the amorphous Al₂O₃ from interface 2, monolayer WSe₂ over amorphous Al₂O₃ (at O181, which was bonded to three Al)", "note": "In a cell of twice the area, charge +2 relaxed to other bonds, which is part of its change there.", "HSE06": 6.78, "HISS": 6.75, "r²SCAN": 7.51}], "agreement": {"margin": 0.05, "all methods": {"on_each_member's_sign": {"agree": 6, "disagree": 0}, "on_each_pair's_order": {"agree": 14, "disagree": 0, "too_close_to_tell": 1}}, "HISS against HSE06": {"on_each_member's_sign": {"agree": 6, "disagree": 0}, "on_each_pair's_order": {"agree": 14, "disagree": 0, "too_close_to_tell": 1}, "mean_difference": -0.15, "mean_absolute_difference_as_percent_of_the_mean_size": 4.0, "mean_absolute_difference_in_changes_between_members_as_percent_of_their_mean_size": 6.5}, "r²SCAN against HSE06": {"on_each_member's_sign": {"agree": 6, "disagree": 0}, "on_each_pair's_order": {"agree": 14, "disagree": 0, "too_close_to_tell": 1}, "mean_difference": 0.717, "mean_absolute_difference_as_percent_of_the_mean_size": 18.4, "mean_absolute_difference_in_changes_between_members_as_percent_of_their_mean_size": 2.6}}}, {"quantity": "the formation energy of charge +1, in eV, with atoms exchanged with their elements and the Fermi level at the valence edge of monolayer WSe₂", "methods_and_checks": ["Plane-wave PAW DFT, with waves that fade out about a cutoff of 510 eV and end at 561, the one k-point (¼, ¼, ¼) and 0.01 eV of Gaussian smearing. The meta-GGA r²SCAN and the screened hybrid HSE06 each relaxed all the atoms, at a fixed lattice. In this stack r²SCAN has rVV10 and HSE06 has D3(BJ), and the others have no dispersion. In the model that corrects for periodic images, the sheet has its bulk crystal's permittivities over one layer's spacing, and a further 0.6 Å of vacuum, with smoothed edges, parts it from the insulator on each side. That width was fitted to the far atoms' potentials in 58 charged states of such stacks with glasses, and in five with h-BN. Each cell is a periodic stack of 200 to 350 atoms or so, and a charge's images are corrected for in a model of layered dielectrics. Each charge has the lowest form that a search found near that site with the charge kept at the defect. Where a level lies outside the stack's gap, one of its charges is only metastable, and may lie several eV over a form that gives its carrier to the bands. A layer's band edges are calculated apart, in the same functional on a k-mesh, and lined up by the potential at its inner atoms. They are the bulk material's, and lack a thin layer's confinement, though a monolayer's are those of the lone sheet. A crystal's have r²SCAN's shift from spin–orbit coupling, which nothing else has, and a glass's lie in the tails of its bands. Against 10 measured levels of dangling bonds at Si and SiC under SiO₂, HSE06 was 0.58 eV off on average (28% of the gap). That failed our check, as it did no better between like cases than predicting no change. On Si its +1/0 levels were on average 0.31 eV too low (28%), and its 0/−1 levels 0.13 eV too high (12%). On SiC those of a C adatom over a second-layer C, which may not be the measured centre, were 2.01 eV too high (62%). Against 46 measured levels of main-group defects in bulk crystals, placed in the middle of such stacks' channels, HSE06 gave a value for 43, and was 0.13 eV off on average (7% of the gap). That missed our marks, but beat predicting no change between like cases. Against 24 measured levels of transition metals placed likewise, HSE06 was 0.18 eV off on average (13% of the gap). That passed our check. Against 9 measured levels in insulators, which are less surely assigned, HSE06 gave a value for 7, and was 0.54 eV off on average (8% of the insulator's calculated gap), mostly too low. That missed our marks, but beat predicting no change between like cases. Against 36 measured valence offsets at insulators, HSE06 was 0.73 eV off on average (36% of their size), mostly too low. That missed our marks, but beat predicting no change between like cases. HSE06's isotropic hyperfine couplings were a median of 22% from 9 measured ones. That missed our marks, but beat predicting no change between like cases. No vacancy was annealed. An ionic glass can close up around an ionised one, so charge +2 may reach lower forms, which would raise its levels. In two bulk cells of amorphous IGZO, anneals gained 0.5 to 0.9 eV, though much of that may have been the glass's own ageing."], "members": [{"member": "5.5 Å into the amorphous Al₂O₃ from interface 2, monolayer WSe₂ over amorphous Al₂O₃ (at O171, which was bonded to three Al)", "note": "In HSE06's charge +2 the stack has rebonded well beyond the defect, and an atom over 5 Å away has moved by over 1 Å. Its energy and levels include that rearrangement. In HSE06's charge +2 the whole sheet has slid along the film, as only so small a cell allows. That is in its energy. In HSE06 the far atoms' potential fits the model of charge +2 poorly, so its correction is less sure.", "HSE06": 5.36, "HISS": 5.38, "r²SCAN": 5.63}, {"member": "4.9 Å into the amorphous Al₂O₃ from interface 2, monolayer WSe₂ over amorphous Al₂O₃ (at O160, which was bonded to three Al)", "note": "In HSE06's charge +2 the atoms that have moved or rebonded reach nearly or right across the cell, so that form may need its own periodic images. ", "HSE06": 5.28, "HISS": 5.29, "r²SCAN": 5.61}, {"member": "4.3 Å into the amorphous Al₂O₃ from interface 2, monolayer WSe₂ over amorphous Al₂O₃ (at O190, which was bonded to three Al)", "note": "In HSE06's charge +2 the stack has rebonded well beyond the defect, and an atom over 5 Å away has moved by over 1 Å. Its energy and levels include that rearrangement. In HSE06's charge +2 one of the stack's own H atoms has left its bond (O162–H217), which makes another defect. Its energy and levels include that reaction. A cell of twice the area moves HSE06's energy of charge +2 by +0.18 eV, so the values aren't converged to better than that.", "HSE06": 5.01, "HISS": 5.13, "r²SCAN": 5.28}, {"member": "3.8 Å into the amorphous Al₂O₃ from interface 2, monolayer WSe₂ over amorphous Al₂O₃ (at O123, which was bonded to three Al)", "note": "In r²SCAN charge 0 lies 0.82 eV lower, by its relaxation alone, once the defect has moved to a site nearby, which isn't counted here. A cell of twice the area moves HSE06's energy of charge +2 by -0.30 eV, so the values aren't converged to better than that. ", "HSE06": 4.75, "HISS": 4.71, "r²SCAN": 5.26}, {"member": "2.5 Å into the amorphous Al₂O₃ from interface 2, monolayer WSe₂ over amorphous Al₂O₃ (at O206, which was bonded to three Al)", "note": "A cell of twice the area moves HSE06's energy of charge +2 by +0.43 eV, so the values aren't converged to better than that.", "HSE06": 6.28, "HISS": 6.39, "r²SCAN": 6.56}, {"member": "2.1 Å into the amorphous Al₂O₃ from interface 2, monolayer WSe₂ over amorphous Al₂O₃ (at O181, which was bonded to three Al)", "note": "In a cell of twice the area, charge +2 relaxed to other bonds, which is part of its change there.", "HSE06": 7.42, "HISS": 7.54, "r²SCAN": 7.74}], "agreement": {"margin": 0.05, "all methods": {"on_each_member's_sign": {"agree": 6, "disagree": 0}, "on_each_pair's_order": {"agree": 13, "disagree": 0, "too_close_to_tell": 2}}, "HISS against HSE06": {"on_each_member's_sign": {"agree": 6, "disagree": 0}, "on_each_pair's_order": {"agree": 15, "disagree": 0}, "mean_difference": 0.0567, "mean_absolute_difference_as_percent_of_the_mean_size": 1.2, "mean_absolute_difference_in_changes_between_members_as_percent_of_their_mean_size": 7.1}, "r²SCAN against HSE06": {"on_each_member's_sign": {"agree": 6, "disagree": 0}, "on_each_pair's_order": {"agree": 13, "disagree": 0, "too_close_to_tell": 2}, "mean_difference": 0.33, "mean_absolute_difference_as_percent_of_the_mean_size": 5.8, "mean_absolute_difference_in_changes_between_members_as_percent_of_their_mean_size": 8.2}}}, {"quantity": "the formation energy of charge 0, in eV, with atoms exchanged with their elements", "methods_and_checks": ["Plane-wave PAW DFT, with waves that fade out about a cutoff of 510 eV and end at 561, the one k-point (¼, ¼, ¼) and 0.01 eV of Gaussian smearing. The meta-GGA r²SCAN and the screened hybrid HSE06 each relaxed all the atoms, at a fixed lattice. In this stack r²SCAN has rVV10 and HSE06 has D3(BJ), and the others have no dispersion. In the model that corrects for periodic images, the sheet has its bulk crystal's permittivities over one layer's spacing, and a further 0.6 Å of vacuum, with smoothed edges, parts it from the insulator on each side. That width was fitted to the far atoms' potentials in 58 charged states of such stacks with glasses, and in five with h-BN. Each cell is a periodic stack of 200 to 350 atoms or so, and a charge's images are corrected for in a model of layered dielectrics. Each charge has the lowest form that a search found near that site with the charge kept at the defect. Where a level lies outside the stack's gap, one of its charges is only metastable, and may lie several eV over a form that gives its carrier to the bands. A layer's band edges are calculated apart, in the same functional on a k-mesh, and lined up by the potential at its inner atoms. They are the bulk material's, and lack a thin layer's confinement, though a monolayer's are those of the lone sheet. A crystal's have r²SCAN's shift from spin–orbit coupling, which nothing else has, and a glass's lie in the tails of its bands. Against 10 measured levels of dangling bonds at Si and SiC under SiO₂, HSE06 was 0.58 eV off on average (28% of the gap). That failed our check, as it did no better between like cases than predicting no change. On Si its +1/0 levels were on average 0.31 eV too low (28%), and its 0/−1 levels 0.13 eV too high (12%). On SiC those of a C adatom over a second-layer C, which may not be the measured centre, were 2.01 eV too high (62%). Against 46 measured levels of main-group defects in bulk crystals, placed in the middle of such stacks' channels, HSE06 gave a value for 43, and was 0.13 eV off on average (7% of the gap). That missed our marks, but beat predicting no change between like cases. Against 24 measured levels of transition metals placed likewise, HSE06 was 0.18 eV off on average (13% of the gap). That passed our check. Against 9 measured levels in insulators, which are less surely assigned, HSE06 gave a value for 7, and was 0.54 eV off on average (8% of the insulator's calculated gap), mostly too low. That missed our marks, but beat predicting no change between like cases. Against 36 measured valence offsets at insulators, HSE06 was 0.73 eV off on average (36% of their size), mostly too low. That missed our marks, but beat predicting no change between like cases. HSE06's isotropic hyperfine couplings were a median of 22% from 9 measured ones. That missed our marks, but beat predicting no change between like cases. No vacancy was annealed. An ionic glass can close up around an ionised one, so charge +2 may reach lower forms, which would raise its levels. In two bulk cells of amorphous IGZO, anneals gained 0.5 to 0.9 eV, though much of that may have been the glass's own ageing."], "members": [{"member": "5.5 Å into the amorphous Al₂O₃ from interface 2, monolayer WSe₂ over amorphous Al₂O₃ (at O171, which was bonded to three Al)", "note": "In HSE06's charge +2 the stack has rebonded well beyond the defect, and an atom over 5 Å away has moved by over 1 Å. Its energy and levels include that rearrangement. In HSE06's charge +2 the whole sheet has slid along the film, as only so small a cell allows. That is in its energy. In HSE06 the far atoms' potential fits the model of charge +2 poorly, so its correction is less sure.", "HSE06": 6.16, "HISS": 6.43, "r²SCAN": 6.37}, {"member": "4.9 Å into the amorphous Al₂O₃ from interface 2, monolayer WSe₂ over amorphous Al₂O₃ (at O160, which was bonded to three Al)", "note": "In HSE06's charge +2 the atoms that have moved or rebonded reach nearly or right across the cell, so that form may need its own periodic images. ", "HSE06": 5.87, "HISS": 6.09, "r²SCAN": 6.12}, {"member": "4.3 Å into the amorphous Al₂O₃ from interface 2, monolayer WSe₂ over amorphous Al₂O₃ (at O190, which was bonded to three Al)", "note": "In HSE06's charge +2 the stack has rebonded well beyond the defect, and an atom over 5 Å away has moved by over 1 Å. Its energy and levels include that rearrangement. In HSE06's charge +2 one of the stack's own H atoms has left its bond (O162–H217), which makes another defect. Its energy and levels include that reaction. A cell of twice the area moves HSE06's energy of charge +2 by +0.18 eV, so the values aren't converged to better than that.", "HSE06": 6.27, "HISS": 6.55, "r²SCAN": 6.47}, {"member": "3.8 Å into the amorphous Al₂O₃ from interface 2, monolayer WSe₂ over amorphous Al₂O₃ (at O123, which was bonded to three Al)", "note": "In r²SCAN charge 0 lies 0.82 eV lower, by its relaxation alone, once the defect has moved to a site nearby, which isn't counted here. A cell of twice the area moves HSE06's energy of charge +2 by -0.30 eV, so the values aren't converged to better than that. ", "HSE06": 6.09, "HISS": 6.31, "r²SCAN": 6.4}, {"member": "2.5 Å into the amorphous Al₂O₃ from interface 2, monolayer WSe₂ over amorphous Al₂O₃ (at O206, which was bonded to three Al)", "note": "A cell of twice the area moves HSE06's energy of charge +2 by +0.43 eV, so the values aren't converged to better than that.", "HSE06": 6.21, "HISS": 6.47, "r²SCAN": 6.37}, {"member": "2.1 Å into the amorphous Al₂O₃ from interface 2, monolayer WSe₂ over amorphous Al₂O₃ (at O181, which was bonded to three Al)", "note": "In a cell of twice the area, charge +2 relaxed to other bonds, which is part of its change there.", "HSE06": 7.02, "HISS": 7.32, "r²SCAN": 7.18}], "agreement": {"margin": 0.05, "all methods": {"on_each_member's_sign": {"agree": 6, "disagree": 0}, "on_each_pair's_order": {"agree": 12, "disagree": 0, "too_close_to_tell": 3}}, "HISS against HSE06": {"on_each_member's_sign": {"agree": 6, "disagree": 0}, "on_each_pair's_order": {"agree": 14, "disagree": 0, "too_close_to_tell": 1}, "mean_difference": 0.258, "mean_absolute_difference_as_percent_of_the_mean_size": 4.1, "mean_absolute_difference_in_changes_between_members_as_percent_of_their_mean_size": 9.3}, "r²SCAN against HSE06": {"on_each_member's_sign": {"agree": 6, "disagree": 0}, "on_each_pair's_order": {"agree": 12, "disagree": 0, "too_close_to_tell": 3}, "mean_difference": 0.215, "mean_absolute_difference_as_percent_of_the_mean_size": 3.4, "mean_absolute_difference_in_changes_between_members_as_percent_of_their_mean_size": 16.2}}}]}